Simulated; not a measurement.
{"formula": "Ga7S10", "space_group": "R32", "property": "Seebeck coefficient against doping and temperature", "of": {"carriers": "electrons"}, "method": {"name": "Boltzmann equation at a constant relaxation time, on HSE06's bands with spin–orbit coupling, as our own script fitted them to its levels and r²SCAN's", "program": "The DFT code and BoltzTraP2 26.3.1", "known_error": "In our only tests with gaps over 1 eV in r²SCAN, on three oxides and TiCoSb, whose gaps reach 2.2 eV, it fell short of all 14 measured coefficients, typically by a third. Our checks add no k-points between the lines that a note describes, so a value can occasionally be off by several times what they show, above all where many bands cross near an edge, as in a supercell."}, "notes": ["Each mass is that of one parabolic band with as many electrons and the same conductivity or Seebeck coefficient.", "The values without an axis are for grains of all orientations side by side.", "While one sign of carrier conducts, the coefficient depends on how the relaxation time changes with energy, and not on its length. The second set of values has scattering in proportion to the density of states, which in doped crystals missed measurements by more, nearly always falling short, and sometimes had the wrong sign.", "The highest power factor is sought among the dopings of 10¹⁷ to 10²¹ per cm³ that give the coefficient the carriers' own sign, and leave the Fermi level within 0.5 eV of the gap.", "Doping only moves the Fermi level in the static crystal's bands, which is crude at 10²¹ per cm³. Phonon drag and polarons are left out, and whether the crystal can be so doped or so heated isn't calculated.", "The remaining notes are on the crystal's structure and ground state.", "The gap in r²SCAN is typically 20 to 30% too narrow, by our tests."], "structure": {"cell": {"a": 12.852, "c": 16.15}, "sites": [["Ga", "6c", 0, 0, 0.0759], ["Ga", "18f", 0.0073, 0.4177, 0.7498], ["Ga", "18f", 0.0781, 0.1937, 0.2732], ["S", "6c", 0, 0, 0.3257], ["S", "9d", 0.5796, 0, 0], ["S", "9e", 0.1835, 0, 0.5], ["S", "18f", 0.0322, 0.4632, 0.3889], ["S", "18f", 0.0638, 0.8754, 0.1338]], "relaxed_in": "r²SCAN", "starting_structure": "a guess, made by putting other elements into another crystal's structure, and relaxing or resizing it with learned potentials"}, "values": {"net_doping_per_cm3": [1e+18, 1e+19, 1e+20, 1e+21], "seebeck_coefficient_microvolt_per_K": {"300 K": [-590, -392, -204, -48], "600 K": [-668, -470, -274, -91], "900 K": [-708, -510, -312, -121]}, "seebeck_coefficient_with_scattering_by_density_of_states_microvolt_per_K": {"300 K": [-512, -316, -141, -22], "600 K": [-614, -416, -223, -63], "900 K": [-668, -470, -274, -96]}, "seebeck_coefficient_by_axis_microvolt_per_K": {"a": {"300 K": [-610, -413, -222, -54], "600 K": [-682, -484, -286, -96], "900 K": [-715, -517, -318, -122]}, "c": {"300 K": [-578, -380, -192, -43], "600 K": [-659, -461, -265, -87], "900 K": [-703, -505, -308, -121]}}, "conductivity_over_relaxation_time_1e18_per_ohm_m_s": {"300 K": [0.028, 0.28, 2.7, 17], "600 K": [0.021, 0.21, 2.0, 15], "900 K": [0.016, 0.16, 1.6, 12]}, "conductivity_over_relaxation_time_by_axis_1e18_per_ohm_m_s": {"a": {"300 K": [0.015, 0.15, 1.6, 12], "600 K": [0.013, 0.13, 1.3, 10], "900 K": [0.011, 0.11, 1.0, 8.5]}, "c": {"300 K": [0.054, 0.54, 5.0, 28], "600 K": [0.036, 0.36, 3.5, 24], "900 K": [0.027, 0.27, 2.6, 20]}}, "fermi_level_above_the_conduction_band_bottom_eV": {"300 K": [-0.11, -0.05, 0.02, 0.14], "600 K": [-0.28, -0.17, -0.04, 0.12], "900 K": [-0.48, -0.3, -0.12, 0.1]}, "conductivity_mass_in_electron_masses": {"300 K": [1.0, 1.0, 1.0, 1.6], "600 K": [1.4, 1.4, 1.4, 1.9], "900 K": [1.7, 1.8, 1.8, 2.3]}, "seebeck_mass_in_electron_masses": {"300 K": [2.1, 2.1, 2.1, 1.6], "600 K": [1.9, 1.9, 1.9, 1.6], "900 K": [1.8, 1.8, 1.7, 1.5]}, "highest_power_factor_over_relaxation_time_1e10_W_per_m_K2_s": {"300 K": 12, "600 K": 19, "900 K": 22}, "doping_at_that_power_factor_per_cm3": {"300 K": 2e+20, "600 K": 3e+20, "900 K": 4e+20}, "seebeck_coefficient_at_that_power_factor_microvolt_per_K": {"300 K": -163, "600 K": -182, "900 K": -186}, "gap_of_these_bands_eV": 3.38}, "ground_state": {"method": "r²SCAN", "program": "dft", "energy_above_hull_meV_per_atom": 5, "magnetic_order": "none"}, "notes_on_the_results": {"notes": ["The bands are r²SCAN's, corrected by a fit to HSE06's own levels at 33 k-points. Near the edges the fit misses a point that is left out of it by about 4 meV, on average.", "The bands have a gap of 3.38 eV, against a gap of 2.68 eV in r²SCAN with spin–orbit coupling.", "Within 0.3 eV of their bottom, the conduction bands have minima at a point near k = (0.02, 0, 0.77) (2 valleys, in one spin–orbit branch), at a point near k = (0.02, 0, 0.77) (2 valleys, in one spin–orbit branch, 0.02 eV higher), at Γ (one valley, 0.03 eV higher), at the zone-boundary point k = (0.5, 0, 0.5) (3 valleys, 0.14 eV higher) and further off at other points. Here k is in the reciprocal axes of the conventional cell. Valleys with a barrier of under 15 meV between them count as one. Where the coupling parts the spins, a valley that is named for a point may lie beside it. Where two bands cross, the interpolation can make the crossing look like a valley.", "The sums count the calculated bands' states within 1.2 eV of the band edges, with BoltzTraP2's limit on the Fermi function's argument (fd._FD_XMAX) set to 60. For the second set, our script finds the mean squared velocity at each energy in bins of 0.005 meV, on up to eight randomly shifted k-meshes.", "BoltzTraP2 interpolated the bands from 366 k-points that symmetry leaves distinct, and misses further points near the edges by about 1 meV. The crystal's lattice planes lie up to 9.2 Å apart, so each k-point near a band edge was put on a line of 12 across the zone, at right angles to those planes. As a check, the sums were repeated with lines of half as many, with other random shifts. That changes the given tables of Seebeck coefficients and conductivities by 1% or less, with a coefficient's size taken as at least 86 μV/K and at most 500."]}, "run_times": {"this_property": ["r²SCAN+SOC single point with band energies, 6 runs (34 atoms, 3×3×3 k-mesh): from 28 s (bands at 3 k-points) to 4.0 min (bands at 46 k-points) on 16 vCPUs, summing to 13 min.", "Gaussian-process model of a hybrid's correction to the bands, 3 runs: 1 to 2 s each on 4 vCPUs (AMD EPYC), summing to 5 s.", "HSE06+SOC single point with band energies, 5 runs (34 atoms, 9 k-points, bands at 6 k-points, light settings): 41 to 66 min each on 8 vCPUs (Intel Xeon), summing to 4.5 h.", "r²SCAN+SOC single point with band energies, 5 runs (34 atoms, 3×3×3 k-mesh): from 3.0 min (bands at 45 k-points) to 9.2 min (bands at 44 k-points) on 16 vCPUs (Intel Xeon), summing to 26 min.", "BoltzTraP2, band interpolation and Boltzmann transport, 2 runs (34 atoms, 40 bands): 22 s (366 irreducible k-points) and 23 s (323 irreducible k-points) on 4 vCPUs (Intel Xeon).", "BoltzTraP2, band interpolation and search for valleys (34 atoms, 40 bands, 150 irreducible k-points): 2 s on 4 vCPUs (Intel Xeon).", "Together these used 47 vCPU-hours."]}}